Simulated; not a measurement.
{"formula": "HfGa2", "space_group": "Cmmm", "property": "plasma frequency and Fermi velocity", "method": {"name": "r²SCAN", "program": "The DFT code and BoltzTraP2 26.3.1", "known_error": "In our tests on 28 metals, its plasma frequencies missed the measured ones by 13% in the median and were mostly too high, most of all in the magnets Fe and FeSn, at 1.7 and 2.6 times the measured."}, "notes": ["BoltzTraP2 interpolated the bands from 840 irreducible k-points. The sums over the Fermi surface are at 300 K, without spin–orbit coupling. The plasma frequency is Drude's, unscreened. All electrons are taken to have one mean free path λ, which isn't calculated. Correlations that make electrons heavier are left out."], "structure": {"cell": {"a": 3.946, "b": 12.768, "c": 4.1}, "sites": [["Hf", "4i", 0, 0.3496, 0], ["Ga", "2a", 0, 0, 0], ["Ga", "2c", 0.5, 0, 0.5], ["Ga", "4j", 0, 0.1785, 0.5]], "relaxed_in": "r²SCAN", "starting_structure": "a calculated one from the Alexandria database"}, "values": {"plasma_frequency_eV": 4.33, "rms_fermi_velocity_1e5_m_per_s": 6.76, "resistivity_times_mean_free_path_1e-16_ohm_m2": 18.7, "lowest_plasma_frequency_eV": 3.58, "highest_plasma_frequency_eV": 4.76, "resistivity_times_mean_free_path_along_best_axis_1e-16_ohm_m2": 14.4, "resistivity_times_mean_free_path_along_worst_axis_1e-16_ohm_m2": 27.4}, "ground_state": {"method": "r²SCAN", "program": "dft", "energy_above_hull_meV_per_atom": 0, "magnetic_order": "none"}, "notes_on_the_results": {"notes": ["The plasma frequency is 4.76 eV along a, 4.55 along b and 3.58 along c, with a root mean square of 4.33. On their own k-mesh, these sums have 0.27 states per eV and atom at the Fermi level.", "The resistivity times λ is 14.4 × 10⁻¹⁶ Ω m² along a, 18.3 along b and 27.4 along c, with a harmonic mean of 18.7."]}, "run_times": {"this_property": ["r²SCAN single point with band energies (6 atoms, 400 k-points, bands at 132 k-points): 10 s on 4 vCPUs (AMD EPYC).", "r²SCAN single point with band energies, 4 runs (6 atoms, 400 k-points): from 7 s (bands at 336 k-points) to 13 s (bands at 320 k-points) on 16 vCPUs (AMD EPYC), summing to 42 s.", "BoltzTraP2, band interpolation and Boltzmann transport, 3 runs (6 atoms): from 8 s (4 bands, 336 irreducible k-points) to 10 s (5 bands, 132 irreducible k-points) on 4 vCPUs (AMD EPYC), summing to 26 s.", "Together these used 14 vCPU-minutes."]}}